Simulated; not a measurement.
{"formula": "BaLa2CrO5", "space_group": "Immm", "property": "phonon spectrum", "method": {"name": "harmonic phonons by finite displacements in r²SCAN+U", "program": "Our DFT code for the forces and phonopy 4.13 for the interpolation, with our own scripts for the force constants and sums", "known_error": "In our tests of r²SCAN, 11 of 136 crystals with a measured structure had an imaginary mode, and in 7 crystals whose lowest mode was at 20i to 73i cm⁻¹, VASP's lay within 9 cm⁻¹ of it."}, "notes": ["The force constants are from frozen waves at 6 distinct wavevectors, on a superlattice that is at least 7 Å across.", "Its magnetic state has less symmetry than its space group, as has any distortion that comes with it, which can split modes, and where it makes two kinds of one named point, the softer is listed.", "The zone's boundary is listed only where a wave doubles the cell.", "The dispersion's lines are in the reciprocal axes of the conventional cell, and run from Γ up to the wave that doubles the primitive cell. A point with * is interpolated, which is least sure for the lowest branches, and can make a real mode imaginary. On a superlattice under 10 Å across, a low mode with * can be off by half or more, as one was in our test of HfVGe. The moments make some equivalent directions unlike. Each line is only one of those, and its indices don't say which. Without the LO–TO splitting, its longitudinal modes may be too low at ζ = 0, and any interpolated point is less sure.", "A negative frequency is an imaginary one.", "Wavevectors q are in the reciprocal axes of the conventional cell.", "The remaining notes are on the crystal's structure and ground state.", "In our tests on oxides, the gap in r²SCAN with a U missed measured ones by 0.5 eV on average, and was about as often too wide as too narrow.", "r²SCAN+U can choose the wrong magnetic order, or give one to a crystal that really has none."], "caution": "Some of these results are doubtful; see the notes after them.", "values": {"has_imaginary_modes": true, "most_imaginary_frequency_cm-1": -159, "most_imaginary_at": "q = (0, 0, 1)", "highest_frequency_cm-1": 730, "optical_frequencies_at_gamma_cm-1": [-30, -26, 85, 88, 124, 126, 143, 150, 164, 172, 195, 201, 209, 228, 238, 270, 273, 277, 321, 374, 377, 430, 511, 693], "frequencies_at_zone_boundary_cm-1": {"q = (0, 0, 1)": [-159, -25, -17, 76, 79, 83, 84, 107, 132, 134, 143, 164, 178, 192, 206, 215, 231, 240, 261, 272, 340, 356, 386, 407, 484, 495, 693], "q = (1/2, 0, 1/2)": [-89, 55, 64, 75, 82, 115, 126, 130, 131, 145, 148, 168, 174, 180, 217, 253, 257, 258, 287, 304, 316, 337, 375, 400, 476, 487, 730], "q = (0, 1/2, 1/2)": [-20, 22, 65, 66, 67, 68, 79, 98, 155, 158, 167, 197, 217, 220, 220, 243, 255, 256, 260, 272, 354, 356, 364, 382, 446, 498, 693], "q = (1/2, 1/2, 0)": [9, 56, 60, 60, 87, 105, 120, 125, 144, 152, 161, 185, 190, 230, 231, 269, 269, 288, 293, 294, 330, 367, 372, 382, 449, 466, 730]}, "dispersion_cm-1": {"(ζ, 0, 0)": {"ζ = 0": [-30, -26, 0, 0, 0, 85, 88, 124, 126, 143, 150, 163, 172, 195, 201, 209, 228, 238, 270, 273, 277, 321, 374, 377, 430, 511, 693], "ζ = 1/2*": [-78, 39, 63, 69, 83, 116, 122, 133, 133, 141, 145, 170, 171, 189, 205, 250, 252, 280, 286, 300, 316, 334, 378, 398, 472, 491, 730], "ζ = 1": [-159, -25, -17, 76, 79, 83, 84, 107, 132, 134, 143, 164, 178, 192, 206, 215, 231, 240, 261, 272, 340, 356, 386, 407, 484, 495, 693]}, "(0, ζ, 0)": {"ζ = 0": [-30, -26, 0, 0, 0, 85, 88, 124, 126, 143, 150, 163, 172, 195, 201, 209, 228, 238, 270, 273, 277, 321, 374, 377, 430, 511, 693], "ζ = 1/2*": [-76, -20, 65, 66, 69, 76, 98, 123, 157, 161, 167, 172, 213, 216, 226, 247, 253, 253, 270, 272, 341, 359, 374, 378, 455, 492, 693], "ζ = 1": [-159, -25, -17, 76, 79, 83, 84, 107, 132, 134, 143, 164, 178, 192, 206, 215, 231, 240, 261, 272, 340, 356, 386, 407, 484, 495, 693]}, "(0, 0, ζ)": {"ζ = 0": [-30, -26, 0, 0, 0, 85, 88, 124, 126, 143, 150, 163, 172, 195, 201, 209, 228, 238, 270, 273, 277, 321, 374, 377, 430, 511, 693], "ζ = 1/2*": [-110, -24, -22, 47, 72, 74, 90, 90, 119, 144, 160, 168, 171, 201, 204, 208, 229, 239, 268, 271, 317, 341, 361, 405, 445, 511, 693], "ζ = 1": [-159, -25, -17, 76, 79, 83, 84, 107, 132, 134, 143, 164, 178, 192, 206, 215, 231, 240, 261, 272, 340, 356, 386, 407, 484, 495, 693]}}, "density_of_states": {"bin_width_cm-1": 40, "percent_of_modes": [2, 11, 10, 10, 11, 10, 9, 8, 6, 7, 2, 3, 3, 0, 0, 0, 0, 3, 1], "percent_imaginary": 5.4}, "mean_frequency_cm-1": null, "zero_point_energy_meV_per_atom": null, "vibrational_entropy_J_per_K_mol_atoms": null, "isochoric_heat_capacity_J_per_K_mol_atoms": null}, "structure": {"cell": {"a": 3.87, "b": 6.067, "c": 12.182}, "sites": [["Ba", "2a", 0, 0, 0], ["La", "4j", 0.5, 0, 0.2956], ["Cr", "2c", 0.5, 0.5, 0], ["O", "2d", 0.5, 0, 0.5], ["O", "8l", 0, 0.2446, 0.3545]], "relaxed_in": "r²SCAN+U (U = 1 eV on Cr)", "starting_structure": "a guess, made by putting other elements into a structure that a learned potential had relaxed, and scaling its cell"}, "ground_state": {"method": "r²SCAN+U", "program": "our DFT code", "energy_above_hull_meV_per_atom": 112, "magnetic_order": "antiferromagnetic"}, "notes_on_the_results": {"notes": ["With so small a gap the electrons are smeared by 0.15 eV, as a metal's are, which can put some of them across it.", "The band gap in r²SCAN+U is too small for Born charges, so the LO–TO splitting is left out near Γ, and the top of each band of modes may be too low. So may the highest frequency, and any gap between the bands may be too wide or not be real.", "There are imaginary modes at 4 of the 6 wavevectors that were calculated. The lowest calculated mode is 159i cm⁻¹ at the zone-boundary point q = (0, 0, 1). It has 78% of its kinetic energy on O and 22% on La. O moves furthest. So the crystal would distort at 0 K, unless zero-point motion prevents it. Heat can make such a structure stable, which harmonic phonons can't show.", "The sums over the modes don't count as values, since they need every mode to be real. With every imaginary mode, which is 5.4% of all, taken as a real one of the same size, the sums over the zone give a mean frequency of 233 cm⁻¹, a zero-point energy of 43.3 meV per atom, and at 298 K an entropy of 29.9 and a heat capacity of 21.9 J/(K·mol of atoms). The lowest gap in the spectrum runs from 513 to 693 cm⁻¹.", "The forces are those of its calculated antiferromagnetic order at 0 K.", "The remaining notes are on the crystal's structure and ground state.", "The lowest calculated mixture of competing phases rests on the fitted energy of Cr, with which that metal's compounds are usually off by 0.1 eV for each of its atoms, and seldom by over 0.3. Alloys and other metal-rich compounds of Cr are left out in r²SCAN+U, and one of them might lower the mixture."]}, "run_times": {"this_property": ["Our DFT code, r²SCAN+U single point, 80 runs (spin-polarised): from 25 s (18 atoms, 216 k-points) to 1.9 min (36 atoms, 108 k-points) on 16 vCPUs (AMD EPYC), summing to 1.7 h.", "phonopy, phonon spectrum and thermal properties from given force constants (9 atoms): 2 s on 4 vCPUs (AMD EPYC).", "phonopy, phonon density of states from given force constants (9 atoms): 1 s on 4 vCPUs (AMD EPYC).", "phonopy, phonon dispersion from given force constants (9 atoms): 2 s on 4 vCPUs (AMD EPYC).", "Together these used 27 vCPU-hours."]}}